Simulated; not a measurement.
{"formula": "Na4Sc3PuS8", "space_group": "R-3m", "property": "magnetic ground state among collinear orders", "method": {"name": "r²SCAN", "program": "dft", "known_error": "On compounds of Ce, Yb and the actinides in our tests, it told rightly whether a magnet has a net moment or is an antiferromagnet in 29 of 41, and gave moments to 30 of 43 that have no magnetic order."}, "notes": ["The moments are spins alone, and a site's is that within a sphere whose radius is about 0.4 of its atom's shortest bond.", "The values with spin–orbit coupling rest on a further run, with no atom moved and the spins started along c. All the others leave it out. A small change in an actinide's spin doesn't show that the coupling matters little.", "A partly filled 5f shell has several states in r²SCAN, and a calculation can end in one that is up to 0.1 eV per atom above the lowest, with another gap and another ranking of the magnetic orders.", "The moments on plutonium are the spins alone, without the orbital moment, which opposes the spin and is usually as large or larger. The real moments on plutonium, and their order, may be quite different, or they may vanish. With five 5f electrons plutonium's real moment is about 1 μB at most, and with six it is zero, so a larger spin here doesn't mean a larger real moment.", "r²SCAN puts the filled 5f levels of plutonium too high and the empty ones too low, so the real gap may be much wider than r²SCAN's.", "With spin–orbit coupling a gap in r²SCAN is usually too narrow, so it needn't be nearer the real one than the gap without."], "caution": "Some of these results are doubtful; see the notes after them.", "structure": {"cell": {"a": 7.693, "c": 19.715}, "sites": [["Na", "3a", 0, 0, 0], ["Na", "9e", 0.5, 0, 0], ["Sc", "9d", 0.5, 0, 0.5], ["Pu", "3b", 0, 0, 0.5], ["S", "6c", 0, 0, 0.2388], ["S", "18h", 0.1589, 0.8411, 0.0928]], "relaxed_in": "r²SCAN", "starting_structure": "a calculated one from the Alexandria database"}, "values": {"magnetic_order": "ferromagnetic", "kind_of_order_is_decided_in_this_method": false, "net_moment_μB_per_formula_unit": 5.0, "magnetisation_T": 0.17, "site_moments_μB": {"Pu": 4.64}, "with_spin_orbit": {"sizes_of_spin_moments_μB": {"Pu": 4.46}, "net_spin_moment_μB_per_formula_unit": 4.85}, "without_it_on_the_same_k_points": {"sizes_of_spin_moments_μB": {"Pu": 4.64}, "net_spin_moment_μB_per_formula_unit": 5.0}, "list_of_orders_from_another_structure_or_filling": [{"order": "spins opposed in none of the Pu–Pu pairs at 7.68 Å, all at 7.70 Å and none at 7.93 Å", "energy_meV_per_magnetic_atom": -0.8}, {"order": "spins opposed in none of the Pu–Pu pairs at 7.68 Å, none at 7.70 Å and all at 7.93 Å", "energy_meV_per_magnetic_atom": -0.2}, {"order": "parallel spins", "energy_meV_per_magnetic_atom": 0}, {"order": "spins opposed in all of the Pu–Pu pairs at 7.68 Å, half at 7.70 Å and half at 7.93 Å", "energy_meV_per_magnetic_atom": 2.6}]}, "ground_state": {"method": "r²SCAN", "program": "dft", "energy_above_hull_meV_per_atom": 17}, "notes_on_the_results": {"notes": ["Opposed spins lay about as low or lower in the rougher runs, and that order may not have been relaxed in the structure by which parallel spins then gained, so the kind of order isn't decided.", "By their coarse meshes of k-points, the list's energies can be several meV off.", "The runs in the list of orders had another structure, spin state or filling of the orbitals than the ground state, so their energies don't measure the coupling of its spins.", "This is the lowest state found from 11 collinear starts. The list's distances and energies, per Pu, are from rougher runs with fewer k-points, on one structure close to the final one. With the two compared states relaxed and with the full k-points, the best other state (spins opposed in all of the pairs at 7.68 Å, half at 7.70 Å and half at 7.93 Å) lies 2.4 meV per Pu higher. The list leaves out further states, from +6.1 up.", "Parallel spins gain 233 meV per Pu on leaving the crystal's symmetry, under which the electrons share a degenerate level's orbitals equally. That comes from filling some of those orbitals rather than others, together with the distortion, and mostly from the filling if the atoms hardly move.", "Spin–orbit coupling, which the search of orders leaves out, splits an f shell's levels by itself, so the real crystal may gain nothing by distorting."]}}